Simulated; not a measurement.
{"formula": "Mn2WAl", "space_group": "Fm-3m", "property": "plasma frequency and Fermi velocity", "method": {"name": "r²SCAN", "program": "The DFT code and BoltzTraP2 26.3.1", "known_error": "In our tests on 28 metals, its plasma frequencies missed the measured ones by 13% in the median and were mostly too high, most of all in the magnets Fe and FeSn, at 1.7 and 2.6 times the measured."}, "notes": ["BoltzTraP2 interpolated the bands from 120 irreducible k-points. The sums over the Fermi surface are at 300 K, without spin–orbit coupling. The plasma frequency is Drude's, unscreened. All electrons are taken to have one mean free path λ, which isn't calculated. Correlations that make electrons heavier are left out.", "These are the figures of the magnetic order that is given, and can change much with that order.", "The remaining notes are on the crystal's structure and ground state.", "The magnetic orders were compared without spin–orbit coupling, which is strong on W, and can change which is lowest.", "r²SCAN can give a metal moments that are too large, or that the real one lacks, and can choose the wrong order.", "r²SCAN's large moments on Mn made several metals' volumes over 5% too large in our tests."], "values": {"plasma_frequency_eV": 3.32, "rms_fermi_velocity_1e5_m_per_s": 3.96, "resistivity_times_mean_free_path_1e-16_ohm_m2": 18.6, "spin_polarisation_of_current_percent": 43}, "structure": {"cell": {"a": 6.11}, "sites": [["Mn", "8c", 0.25, 0.25, 0.25], ["W", "4a", 0, 0, 0], ["Al", "4b", 0.5, 0.5, 0.5]], "relaxed_in": "r²SCAN", "starting_structure": "a calculated one from the Open Quantum Materials Database"}, "ground_state": {"method": "r²SCAN", "program": "dft", "energy_above_hull_meV_per_atom": 93, "magnetic_order": "ferrimagnetic"}, "notes_on_the_results": {"notes": ["The mean plasma frequency is 2.81 eV for the majority spin and 1.77 eV for the minority spin, which add in squares. In these sums the two spins have 0.20 and 0.19 states per eV and atom, with root-mean-square velocities of 4.68 and 3.03 × 10⁵ m/s. With one relaxation time, the current's spin polarisation is 43%, in favour of the majority spin."]}, "run_times": {"this_property": ["r²SCAN single point with band energies, 3 runs (4 atoms, 15×15×15 k-mesh, spin-polarised): from 12 s (bands at 56 k-points) to 17 s (bands at 320 k-points) on 4 vCPUs (AMD EPYC), summing to 45 s.", "BoltzTraP2, band interpolation and Boltzmann transport, 2 runs (4 atoms, 8 bands): 9 s (56 irreducible k-points) and 9 s (120 irreducible k-points) on 4 vCPUs (AMD EPYC).", "Together these used 4.2 vCPU-minutes."]}}